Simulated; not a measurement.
{"formula": "SrV4O9", "space_group": "P4/n", "property": "a calculation that gave no result", "of": {"calculation": "a search for hops in a learned potential", "settings": {"ion": "O", "by": "interstitial"}}, "method": {"name": "a search for hops in a learned potential, for the crystal as relaxed in r²SCAN+U (U = 1 eV on V)", "program": "UPET 0.3.1, and the DFT code"}, "notes": ["The remaining notes are on the crystal's structure and ground state.", "r²SCAN+U can choose the wrong magnetic order, or give one to a crystal that really has none.", "A U can give moments to a compound with one d electron that really has none, as it does the metal SrVO₃, and VO₂, whose ions really pair."], "caution": "The crystal's structure or ground state is in some doubt; see the notes after the results.", "structure": {"origin_choice": 2, "cell": {"a": 8.352, "c": 5.331}, "sites": [["Sr", "2c", 0.25, 0.25, 0.3546], ["V", "8g", 0.0373, 0.6589, 0.1205], ["O", "2a", 0.25, 0.75, 0], ["O", "8g", 0.0065, 0.6739, 0.4171], ["O", "8g", 0.0421, 0.1426, 0.0314]], "relaxed_in": "r²SCAN+U (U = 1 eV on V)", "starting_structure": "a measured one from the Crystallography Open Database"}, "ground_state": {"method": "r²SCAN+U", "program": "dft", "energy_above_hull_meV_per_atom": 17, "magnetic_order": "antiferromagnetic", "kind_of_order_is_decided_in_this_method": false}, "notes_on_the_results": {"notes": ["No barrier is given for interstitial O, since the search in the learned potential failed to reach the saddle of a hop that may decide the barrier. So DFT had no sound path to calculate. The search ran in the learned potential PET-OMat, in a supercell of 56 atoms that repeats every 9.9 Å, with the crystal's lattice held. The interstitial and its saddles were then relaxed again in a cell of 224 atoms (15.9 Å), whose energies are given. The potential has no notion of charge. The interstitial can rest in several forms. Form A is a pair of O atoms 2.41 Å apart that share one O1 site. Form B, which is 0.20 eV higher, is a pair of O atoms 2.45 Å apart that share one O2 site. Form C, which is 0.28 eV higher, is a pair of O atoms 2.47 Å apart that share one O3 site. Form D, which is 0.19 eV higher, is at (0.19, 0.22, 0.78), with 2 V at 1.91 to 1.95 Å and 1 Sr at 2.32 Å. Form E, which is 0.74 eV higher, is at (0.59, 0.09, 0.21), with 3 V at 2.00 to 2.09 Å and 1 Sr at 2.91 Å. Energies are counted from the interstitial's lowest form. The interstitial's lowest hops are one from form A to form B, in which 3 atoms move together, by 1.78, 1.33 and 0.98 Å, with its saddle at 0.33 eV; one from form D to form C, of 1.00 Å, at 0.40 eV; one from form D to form D, of 0.76 Å in the ab plane, at 0.42 eV; one from form D to form D, of 1.08 Å in the ab plane, at 0.42 eV; one from form D to form B, in which 2 atoms move together, by 1.08 and 0.82 Å, at 0.43 eV. Of 80 candidate hops, 33 were followed to a saddle. As the potential relaxes them, without DFT, the hops that it followed to a saddle cross the crystal in the ab plane at 0.43 eV, which is at best an upper limit. That figure doesn't count as a value. Halfway along, and roughly relaxed by the potential in the smaller cell, 2 hops whose saddles weren't reached lie at 0.20 eV and 0.27 eV. The search broke down there, so that is no result. Their bands had their highest images at 13.74 eV and 32.00 eV when given up, which is no result either. Every barrier, place, length and energy here, but the perfect crystal's, comes from structures that the learned potential relaxed and DFT didn't. Fixed settings of the search for hops, unless a run says otherwise: BFGS relaxes the defect's forms to 0.015 eV/Å or for 150 steps, whichever comes first. Each hop is first relaxed halfway along, in up to 5 of the roomiest ways past the atoms in between. Only hops that may bear on a barrier, and a few more, get a band, by one of those ways. Another way gets one only if its middle lies below that band's top, so a lower way can be missed. A band starts with 5 to 9 images between its ends, and has springs of 1 eV/Å² and the improved tangent. FIRE moves it to 0.3 eV/Å or for 25 steps, and then, with its top image climbing and looser limits for the others, to 0.04 eV/Å or for 80 steps. A band that passes a resting place is split there. A top image that hasn't settled is then moved on its own, by BFGS. A hop is given up if its ends relax to other places, if over 0.12 eV/Å is left on its top image, or if an atom jumps over 2.2 Å between images. In a larger cell BFGS relaxes each form and saddle to 0.01 eV/Å or for 110 steps, with a saddle kept from moving along its band. Any band still running 120 minutes into the search is stopped, and so is any relaxation at 180 minutes. Within one search, any second potential only recalculates the energies, with no atom moved, and its figures aren't given here.", "The remaining notes are on the crystal's structure and ground state.", "The magnetic order is undecided, since the lowest states are too close to rank with confidence."]}, "run_times": {"this_calculation": ["The learned potential PET-OMat, relaxations and nudged elastic bands for an interstitial's hops, then single points of the smaller cell in MACE-MPA-0 (57 atoms, at least 33 paths, minima and saddles relaxed again with 225 atoms): 2.1 h on 16 vCPUs (AMD EPYC)."]}}